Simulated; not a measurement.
{"formula": "AgMnSnS4", "space_group": "Imma", "property": "surface energy and band edges", "of": {"face": "(0 1 1)", "termination": "half a plane of Sn, with Ag at 0.63 Å beneath it as cut"}, "method": {"name": "r²SCAN on a slab, with HSE06 for the band edges that are marked so", "program": "dft", "known_error": "Magnets with a gap are untested, and on ten faces of other crystals ionisation energies were on average 0.8 eV too low in r²SCAN and 0.4 eV off in HSE06, and up to 1.7 and 1.1 too low."}, "notes": ["The slab was started in the crystal's magnetic order, and no other was tried at the face.", "The band edges are the crystal's own, and leave out the face's states in the gap.", "The moments are sizes, for each element's outermost atoms, however deep those lie. Each is within a sphere whose radius is about 0.4 of its atom's shortest bond, so a change in that bond at the face changes the value by that alone.", "The cut leaves half of one plane on each side, and a face that ends in a whole plane can have very different values.", "The cut breaks 6.3 Sn–S (2.54 to 2.62 Å) and 4.2 Ag–S (2.47 Å) bonds per nm², for the two new faces together.", "The slab's atoms weren't shaken in DFT, so any distortion that orders the orbitals at the face may have been missed. In our tests with a U on six faces whose ions have a choice of orbitals, shaking lowered two surface energies, by 12 and 23%.", "The slab is bare and stoichiometric. A learned potential (PET-OMat) chose its cut and starting positions, from which r²SCAN relaxed it, with its middle held. A reconstruction may have been missed.", "The values leave out spin–orbit coupling.", "The remaining notes are on the crystal's structure and ground state.", "r²SCAN can choose the wrong magnetic order, or give one to a crystal that really has none."], "caution": "Some of these results are doubtful; see the notes after them.", "structure": {"cell": {"a": 7.153, "b": 7.399, "c": 11.099}, "sites": [["Ag", "4e", 0, 0.25, 0.6473], ["Mn", "4c", 0.25, 0.25, 0.25], ["Sn", "4a", 0, 0, 0], ["S", "8h", 0, 0.0335, 0.2354], ["S", "8i", 0.244, 0.25, 0.0084]], "relaxed_in": "r²SCAN", "starting_structure": "a calculated one from the Alexandria database", "slab": {"atoms": 84, "thickness_A": 18.5, "surface_cell": {"a": 7.57, "b": 12.63, "gamma": 86.3}}}, "values": {"surface_energy_J_per_m2": 0.46, "ionisation_energy_eV": 5.36, "electron_affinity_eV": 5.17, "ionisation_energy_hse06_eV": 5.91, "electron_affinity_hse06_eV": 5.19, "gap_at_face_eV": 0.08, "filled_surface_states_above_valence_top_eV": 0.11, "tensile_surface_stress_averaged_over_directions_N_per_m": 0.3, "outer_atoms_move_out_from_slab_middle_A": {"Sn": 0.02}, "moment_within_spheres_of_topmost_atoms_μB": {"Mn": {"least": 3.03, "greatest": 3.73}}, "their_moment_within_spheres_in_the_crystal_μB": {"Mn": 3.72}}, "ground_state": {"method": "r²SCAN", "program": "dft", "energy_above_hull_meV_per_atom": 0, "magnetic_order": "antiferromagnetic"}, "notes_on_the_results": {"notes": ["Relaxing moves Ag atoms by up to 1.4 Å, so the values are of a face that has rearranged, and may no longer end as it was cut.", "HSE06 was run on a mesh that is coarse for a slab with no gap, so its band edges are less sure.", "Another cut of this face gives 0.46 J/m², as the mean of its two sides.", "The remaining notes are on the crystal's structure and ground state.", "Calculated moments can open a gap as narrow as this crystal's in one that is really a metal, as r²SCAN's do in TaSe₂, though a real gap may also be wider."]}, "run_times": {"this_property": ["The learned potential PET-OMat, first guess at the structure, which DFT may not use (14 atoms): 11 s on 4 vCPUs (AMD EPYC).", "The learned potential PET-OMat, screening and relaxations of candidate slabs, 3 runs (at most 96 atoms): from 86 s (1 face) to 6.8 min (12 faces) on 16 vCPUs (AMD EPYC), summing to 9.8 min.", "r²SCAN single point, 31 runs (spin-polarised): from 17 s (14 atoms, 96 k-points) to 12 min (84 atoms, 32 k-points, cell with vacuum) on 16 vCPUs, summing to 78 min.", "r²SCAN relaxation in a fixed cell, 9 runs (spin-polarised, cell with vacuum): from 59 s (28 atoms, 12 k-points, 7 steps) to 6.1 min (42 atoms, 30 k-points, 7 steps) on 16 vCPUs (Intel Xeon), summing to 29 min.", "r²SCAN single point with band energies, 5 runs (spin-polarised): from 6 s (14 atoms, 4×4×4 k-mesh, bands at 1 k-point) to 8.1 min (42 atoms, 64 k-points, bands at 20 k-points, cell with vacuum) on 16 vCPUs, summing to 20 min.", "r²SCAN single point with band energies (14 atoms, 3×3×3 k-mesh, bands at 1 k-point, spin-polarised): 16 s on 4 vCPUs (Intel Xeon).", "HSE06 single point with band energies, 2 runs (14 atoms, 3×3×3 k-mesh, spin-polarised): 42 s (bands at 3 k-points) and 55 s (bands at 4 k-points) on 16 vCPUs (Intel Xeon).", "PBEsol+U single point, 2 runs (14 atoms, 2×2×2 k-mesh, spin-polarised): 7 s each on 4 vCPUs (AMD EPYC).", "PBEsol+U search for the lowest filling of the orbitals (14 atoms, 2×2×2 k-mesh, spin-polarised, light settings): 9 s on 4 vCPUs (AMD EPYC).", "HSE06 single point with band energies, 2 runs (14 atoms, 3×3×3 k-mesh, spin-polarised): 42 s (bands at 7 k-points) and 42 s (bands at 8 k-points) on 16 vCPUs (AMD EPYC).", "HSE06 single point, 4 runs (spin-polarised, cell with vacuum): from 2.8 min (28 atoms, 9 k-points) to 16 min (56 atoms, 6 k-points) on 16 vCPUs, summing to 32 min.", "Together these used 46 vCPU-hours.", "These runs were for 6 cuts of its faces together."]}}